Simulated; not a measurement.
{"formula": "AgAu4Sb", "space_group": "Cmmm", "property": "electric field gradients and quadrupole couplings", "method": {"name": "r²SCAN", "program": "dft", "known_error": "These runs use's own PAW data, which differ from the ground state's."}, "notes": ["The gradients are for atoms at rest. Vzz is the tensor's principal value of largest size. A coupling is the size of eQVzz/h, for the isotope's tabulated quadrupole moment Q (Stone, IAEA, INDC(NDS)-0833, 2021). A site's number counts its element's sites in the structure's order.", "Spin–orbit coupling is left out, which can move the gradients at and beside Au and Sb. In our tests it moved some heavy elements' by next to nothing, and Bi's in Bi₂Se₃ by over half."], "caution": "Some of these results are doubtful; see the notes after them.", "values": {"sites": {"Ag": {"Vzz_1e21_V_per_m2": -4.55, "asymmetry": 0.53}, "Au1": {"Vzz_1e21_V_per_m2": 8.26, "asymmetry": 0.85, "Vzz_axis": "along c", "isotope": "197Au", "quadrupole_coupling_size_MHz": 109, "highest_NQR_line_MHz": 60.8}, "Au2": {"Vzz_1e21_V_per_m2": 7.89, "asymmetry": 0.53, "Vzz_axis": "along a", "isotope": "197Au", "quadrupole_coupling_size_MHz": 104, "highest_NQR_line_MHz": 54.6}, "Sb": {"Vzz_1e21_V_per_m2": 1.17, "asymmetry": 0.23, "isotope": "121Sb", "quadrupole_coupling_size_MHz": 15.3, "highest_NQR_line_MHz": 4.56}}}, "structure": {"cell": {"a": 5.048, "b": 8.946, "c": 5.015}, "sites": [["Ag", "2a", 0, 0, 0], ["Au", "4i", 0, 0.3281, 0], ["Au", "4j", 0, 0.1642, 0.5], ["Sb", "2c", 0.5, 0, 0.5]], "relaxed_in": "r²SCAN", "starting_structure": "a calculated one from the Alexandria database"}, "ground_state": {"method": "r²SCAN", "program": "dft", "energy_above_hull_meV_per_atom": 105, "magnetic_order": "none"}, "notes_on_the_results": {"notes": ["By Löwdin's projections in the DFT code, Au1's d orbitals hold 9.76 electrons, and dxy + dx²−y² − (dxz + dyz)/2 − dz² is +0.04, with z along the axis of Vzz; Au2's d orbitals hold 9.74 electrons, and dxy + dx²−y² − (dxz + dyz)/2 − dz² is +0.03, with z along the axis of Vzz. These counts move charge from anions to cations, so they compare only between sites with like neighbours, and to about 0.03 electron. A positive imbalance makes Vzz more positive, but uneven p orbitals, which aren't counted, often outweigh it.", "The gradient at Au1 and Au2 is less sure than the known error says. Those of linear gold(I) were 11 to 38% too small, and those of square-planar gold(III) up to 1.9 mm/s off, most of all where the measured one is near zero.", "At Ag and Sb, a coarser mesh of k-points may change the gradient by up to a quarter, or by 0.04 × 10²¹ V/m² where it is small.", "Where the asymmetry is near 1, Vzz's sign and axis say little."]}, "run_times": {"this_property": ["r²SCAN single point with electric field gradients (6 atoms, 3,584 k-points): 68 s on 4 vCPUs (Intel Xeon).", "r²SCAN single point with electric field gradients on a coarser k-mesh as a check (6 atoms, 1,800 k-points): 26 s on 4 vCPUs (AMD EPYC).", "r²SCAN single point (6 atoms, 800 k-points): 26 s on 4 vCPUs (AMD EPYC).", "Together these used 8.0 vCPU-minutes."]}}